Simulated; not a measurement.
{"formula": "Mg2Ga2SeS4", "space_group": "P-3m1", "property": "point defect", "of": {"defect": "Se vacancy"}, "method": {"name": "r²SCAN+rVV10 supercell at one k-point, searched from several starting structures in PBEsol, corrected for its size, and set against HSE06's band edges", "program": "VASP 6.6.1, with our DFT code for the band edges and the permittivity, and pydefect 0.10.1 for the correction", "known_error": "Seven anion vacancies' levels were 0.6 eV from measured ones on average; formation energies were 0.5 eV off for Schottky and Frenkel pairs, nearly all in halides, and a like calculation of neutral oxygen vacancies was 0.8 eV off."}, "notes": ["Charges from +2 to 0 were calculated, in a supercell of 63 atoms whose images lie 9.9 Å apart. There, at one mean-value k-point, away from Γ, VASP relaxed six defect structures with PBEsol, and then, with r²SCAN+rVV10, the best at each charge that the defect held. A relaxation stops, often at its first step in the second functional, once it is predicted to gain under 4 meV more in the first or 8 meV in the second, and that gain is counted. One that runs out of steps may have up to 50 meV left. The size correction (after Kumagai and Oba) uses a static permittivity of 7.3 to 10.8 by axis."], "caution": "Some of these results are doubtful; see the notes after them.", "structure": {"cell": {"a": 3.734, "c": 15.343}, "sites": [["Mg", "2d", "1/3", "2/3", 0.1056], ["Ga", "2d", "1/3", "2/3", 0.6661], ["Se", "1a", 0, 0, 0], ["S", "2d", "1/3", "2/3", 0.3971], ["S", "2d", "1/3", "2/3", 0.8084]], "relaxed_in": "r²SCAN+rVV10", "starting_structure": "a calculated one, made by putting other elements into a structure from the Materials Project or the Crystallography Open Database and relaxing it with the learned potential PET-OMat"}, "values": {"host_band_gap_eV": 1.34, "stable_charges": [2, 1, 0], "further_charges_may_be_stable": true, "transition_levels": [{"charges": "+2/+1", "above_valence_band_eV": 1.2, "below_conduction_band_eV": 0.14, "kind": "shallow donor"}, {"charges": "+1/0", "above_valence_band_eV": 1.31, "below_conduction_band_eV": 0.03, "kind": "shallow donor"}], "formation_energy_with_fermi_level_at_valence_band_top_eV": {"+2": -0.31, "+1": 0.89, "0": 2.2}, "formation_energy_with_fermi_level_in_mid_gap_eV": 1.03, "growth_for_these_energies": {"favours_the_defect": "most", "chemical_potentials_from_elements_at_0_K_eV": {"Se": -0.94}, "in_equilibrium_with": ["the phases into which the crystal would decompose, in its place", "solid MgS from the Materials Project", "solid MgGa₂S₄ from the Materials Project", "solid Mg₃Ga₄Se₄S₅ from our own calculations", "solid GaS from the Materials Project"]}, "opposite_growth": {"chemical_potentials_from_elements_at_0_K_eV": {"Se": 0.0}, "in_equilibrium_with": ["the phases into which the crystal would decompose, in its place", "elemental Se"], "adds_to_formation_energy_eV": 0.95}}, "ground_state": {"method": "r²SCAN+rVV10", "program": "our DFT code", "energy_above_hull_meV_per_atom": 42, "magnetic_order": "none"}, "notes_on_the_results": {"notes": ["Aligned by the mean electrostatic potential, HSE06's valence-band top lies 0.27 eV below r²SCAN+rVV10's, and its conduction-band bottom 0.19 eV above r²SCAN+rVV10's, whose gap is 0.88 eV with the supercell's settings. Unless it is said below, a deep level stays put while those edges move, so its depth changes by that edge's shift.", "The level (+2/+1) is shallow: no deeper state of its electron was found by a search that began in PBEsol, and a hydrogen-like model with a calculated band mass of 0.23 free-electron masses binds it by roughly 0.14 eV. The level (+1/0) is shallow: no deeper state of its electron was found by a search that began in PBEsol, and a hydrogen-like model with a calculated band mass of 0.23 free-electron masses binds it by roughly 0.034 eV.", "At a charge of +2, its 6 nearest Mg (at first 2.70 Å away) move about 0.3 Å outwards.", "These energies put the crystal 42 meV per atom above its competing phases of other formulas, so it is taken as level with them, which narrows the chemical potentials' range or fixes them.", "No run was made at a negative charge, since the search stops where PBEsol shows no level of the defect's own for more electrons, so such a state isn't ruled out.", "With the Fermi level less than 0.15 eV above the valence-band top its energy is below zero, so it would form until it had pushed the Fermi level back.", "The remaining notes are on the crystal's structure and ground state.", "At its size, the gap in r²SCAN+rVV10 is typically 20 to 40% too narrow, by our tests, and can be under half the real one."]}, "run_times": {"this_property": ["Our DFT code, r²SCAN single point (9 atoms, 72 k-points): 4 s on 4 vCPUs (Intel Xeon 6975P-C).", "Our DFT code, r²SCAN single point (9 atoms, 300 k-points): 3 s on 16 vCPUs (AMD EPYC).", "Our DFT code, r²SCAN single point with band energies, 3 runs (9 atoms, 144 k-points): from 10 s (bands at 4 k-points) to 38 s (bands at 95 k-points) on 4 vCPUs, summing to 61 s.", "Our DFT code, HSE06 single point (9 atoms, 98 k-points): 23 s on 16 vCPUs (Intel Xeon).", "Our DFT code, r²SCAN DFPT Γ-point phonons, permittivity and Born charges with their ground state (9 atoms, 144 k-points, 432-point k-mesh for the density and further k-points of its own for the field's response): 3.1 min on 4 vCPUs (Intel Xeon 6975P-C).", "pydefect, finite-size charge corrections, 7 runs: 2 to 4 s each on 4 vCPUs, summing to 19 s.", "Its runs, timed or not, include those on the perfect crystal, and any on an element, but not those behind its hull of competing phases."]}}